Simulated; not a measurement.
{"formula": "CaBiGaB2O7", "space_group": "Cmm2", "property": "Seebeck coefficient against doping and temperature", "of": {"carriers": "electrons"}, "method": {"name": "Boltzmann equation at a constant relaxation time, on r²SCAN's bands with spin–orbit coupling", "program": "The DFT code and BoltzTraP2 26.3.1", "known_error": "In our only tests with gaps over 1 eV in r²SCAN, on three oxides and TiCoSb, whose gaps reach 2.2 eV, it fell short of all 14 measured coefficients, typically by a third."}, "notes": ["BoltzTraP2 interpolated the bands from 98 k-points that symmetry leaves distinct, and misses further points near the edges by about 1 meV.", "Each mass is that of one parabolic band with as many electrons and the same conductivity or Seebeck coefficient.", "The values without an axis are for grains of all orientations side by side.", "While one sign of carrier conducts, the coefficient depends on how the relaxation time changes with energy, and not on its length. The second set of values has scattering in proportion to the density of states, which in doped crystals missed measurements by more, nearly always falling short, and sometimes had the wrong sign.", "The highest power factor is sought among the dopings of 10¹⁷ to 10²¹ per cm³ that give the coefficient the carriers' own sign, and leave the Fermi level within 0.5 eV of the gap.", "Doping only moves the Fermi level in the static crystal's bands, which is crude at 10²¹ per cm³. Phonon drag and polarons are left out, and whether the crystal can be so doped or so heated isn't calculated.", "The remaining notes are on the crystal's structure and ground state.", "With spin–orbit coupling a gap in r²SCAN is usually too narrow, so it needn't be nearer the real one than the gap without."], "values": {"net_doping_per_cm3": [1e+18, 1e+19, 1e+20, 1e+21], "seebeck_coefficient_microvolt_per_K": {"300 K": [-576, -380, -201, -84], "600 K": [-695, -497, -302, -124], "900 K": [-737, -538, -340, -145]}, "seebeck_coefficient_with_scattering_by_density_of_states_microvolt_per_K": {"300 K": [-490, -293, -110, 10], "600 K": [-606, -408, -213, -47], "900 K": [-669, -471, -274, -89]}, "seebeck_coefficient_by_axis_microvolt_per_K": {"a": {"300 K": [-577, -380, -199, -80], "600 K": [-694, -496, -302, -125], "900 K": [-738, -540, -342, -148]}, "b": {"300 K": [-579, -383, -208, -101], "600 K": [-707, -509, -314, -135], "900 K": [-745, -547, -349, -152]}, "c": {"300 K": [-574, -378, -198, -76], "600 K": [-688, -490, -295, -115], "900 K": [-730, -532, -334, -138]}}, "conductivity_over_relaxation_time_1e18_per_ohm_m_s": {"300 K": [0.013, 0.13, 1.2, 6.8], "600 K": [0.0071, 0.071, 0.68, 5.0], "900 K": [0.0047, 0.047, 0.46, 3.7]}, "conductivity_over_relaxation_time_by_axis_1e18_per_ohm_m_s": {"a": {"300 K": [0.012, 0.12, 1.1, 6.2], "600 K": [0.0066, 0.066, 0.63, 4.6], "900 K": [0.0044, 0.044, 0.43, 3.4]}, "b": {"300 K": [0.0097, 0.096, 0.86, 5.6], "600 K": [0.0057, 0.057, 0.54, 4.2], "900 K": [0.0039, 0.039, 0.38, 3.2]}, "c": {"300 K": [0.017, 0.17, 1.5, 8.7], "600 K": [0.009, 0.09, 0.86, 6.1], "900 K": [0.0057, 0.057, 0.56, 4.4]}}, "fermi_level_above_the_conduction_band_bottom_eV": {"300 K": [-0.11, -0.05, 0.02, 0.12], "600 K": [-0.3, -0.18, -0.06, 0.08], "900 K": [-0.52, -0.34, -0.15, 0.04]}, "conductivity_mass_in_electron_masses": {"300 K": [2.2, 2.2, 2.4, 4.1], "600 K": [4.0, 4.0, 4.2, 5.7], "900 K": [6.0, 6.0, 6.2, 7.7]}, "seebeck_mass_in_electron_masses": {"300 K": [1.9, 1.9, 2.1, 2.9], "600 K": [2.4, 2.4, 2.4, 2.3], "900 K": [2.2, 2.2, 2.2, 1.9]}, "highest_power_factor_over_relaxation_time_1e10_W_per_m_K2_s": {"300 K": 5.6, "600 K": 8.9, "900 K": 8.6}, "doping_at_that_power_factor_per_cm3": {"300 K": 4e+20, "600 K": 5e+20, "900 K": 6e+20}, "seebeck_coefficient_at_that_power_factor_microvolt_per_K": {"300 K": -122, "600 K": -181, "900 K": -194}, "gap_of_these_bands_eV": 3.52}, "structure": {"cell": {"a": 10.483, "b": 10.482, "c": 4.794}, "sites": [["Ca", "4e", 0, 0.1622, 0], ["Bi", "4d", 0.3326, 0, 0.0084], ["Ga", "4c", 0.25, 0.25, 0.5054], ["B", "4d", 0.1311, 0, 0.4488], ["B", "4e", 0, 0.3646, 0.5611], ["O", "2a", 0, 0, 0.3476], ["O", "2b", 0, 0.5, 0.6568], ["O", "4d", 0.1448, 0, 0.7445], ["O", "4e", 0, 0.3501, 0.2695], ["O", "8f", 0.1146, 0.3068, 0.7131], ["O", "8f", 0.1923, 0.1141, 0.2986]], "relaxed_in": "r²SCAN", "starting_structure": "a calculated one from the Materials Project"}, "ground_state": {"method": "r²SCAN", "program": "dft", "energy_above_hull_meV_per_atom": 2, "magnetic_order": "none"}, "notes_on_the_results": {"notes": ["The bands have a gap of 3.52 eV, against a gap of 4.17 eV without spin–orbit coupling.", "Within 0.3 eV of their bottom, the conduction bands have minima at the zone-boundary point k = (0, 0, 0.5) (one valley) and at a point near k = (0, 0.75, 0) (2 valleys, in one spin–orbit branch, 0.09 eV higher). Here k is in the reciprocal axes of the conventional cell. Valleys with a barrier of under 15 meV between them count as one. Where the coupling parts the spins, a valley that is named for a point may lie beside it.", "The remaining notes are on the crystal's structure and ground state.", "Without spin–orbit coupling, a wide gap in r²SCAN of an oxide of Bi is typically within about 10% of the measured edge of absorption."]}, "run_times": {"this_property": ["r²SCAN+SOC single point with band energies, 3 runs (24 atoms, 45 k-points): from 18 s (bands at 4 k-points) to 88 s (bands at 100 k-points) on 16 vCPUs (AMD EPYC), summing to 2.5 min.", "BoltzTraP2, band interpolation and Boltzmann transport (24 atoms, 20 bands, 98 irreducible k-points): 8 s on 4 vCPUs (AMD EPYC).", "BoltzTraP2, band interpolation and search for valleys (24 atoms, 20 bands, 98 irreducible k-points): 2 s on 4 vCPUs (AMD EPYC).", "Together these used 41 vCPU-minutes."]}}